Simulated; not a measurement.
{"material": "amorphous HfO₂", "defect": "Eu in place of Hf", "method": "These results are calculated by density functional theory, in the hybrid HSE06 unless a key names another functional. The film is modelled by 6 periodic cells, with no surface, which were chosen from 12 for a low energy and a wide gap. First the learned potential PET-MAD-S 1.6 quenched them from the melt at about 70 K/ps, with springs to keep hot anions from pairing. r²SCAN then aged each by keeping whichever of over 100 local disturbances lowered it, and r²SCAN+rVV10 relaxed it to zero stress. Plain r²SCAN then relaxed its atoms once more. Each site is a random Hf atom of a cell. The film only relaxes about the defect, and isn't melted or annealed with it, so an impurity that was there during growth may be bonded otherwise. Our plane-wave PAW DFT code relaxed each charge at fixed volume and spin, first in r²SCAN (500 eV) from distorted starts and from the neighbouring charges' structures, and then in HSE06 (450 eV) from the best of those, at Γ. Spin–orbit coupling and zero-point motion are left out. Charged cells have Kumagai and Oba's correction, and vertical levels that of Gake et al., both in our own code, with the film's dielectric constants from perturbation theory in r²SCAN, at Γ in one to three of its cells.", "known_error": "In our tests, mostly on vacancies, H and main-group guests in oxides and nitrides, a site's thermodynamic level in HSE06 moved by 0.05 eV in VASP at the same structures (root mean square), by 0.2 in a cell four times as large, and by 0.2 with 60% more starts, which moved a mean of six sites by 0.1. Most hardly moved, and a few by 1 eV or more. Those starts moved HSE06's vertical levels by 0.4 eV, and formation energies in both HSE06 and r²SCAN by 0.2, apart from two sites in Si₃N₄. Where we compared them, HSE06's gaps of such cells lay from about 1.5 eV under measured ones (SiO₂ and AlN) to about 1 over (Nb₂O₅), so whether a level near an edge is in a real film's gap isn't settled.", "check_against_measurements": "In HSE06, eleven vertical levels in amorphous oxides were 0.9 eV from measured absorption, photoemission and detrapping energies (root mean square), which misses our bar of 0.6, though an absorption also has the attraction that these leave out. The error in a change was 1.2 eV, against 2.1 for predicting none. HSE06's thermodynamic levels in two silicate glasses failed against redox potentials in melts: under 80% of pairs were in order, and changes were worse than predicting none. A melt compensates each charge and these cells don't, and the errors follow the defect's charge, by about 1 eV for each unit.", "warnings": ["Where a relaxed state has an unpaired hole on the film's anions, its spin was only tried parallel to the 4f shell's."], "definitions": "A level is the Fermi level at which two relaxed charges are equal in energy, whatever barrier lies between them. A vertical level keeps the atoms of its first charge, and has no attraction between electron and hole. Each method's edges are its own highest filled and lowest empty levels of the same cell with nothing added. They can be tail states, and they and the film's own traps can lie on the miscoordinated atoms that a fast quench leaves. U is the level at which a charge gains an electron less that at which it loses one. It is given only at sites where every carrier is on or beside the defect, and the spin on the Eu changes in both steps with no bond between anions made or broken, so its mean needn't be the difference of the mean levels. A carrier counts as spread if under about half of it lies in a sphere of 15 atoms' volume. So small a cell can't hold a shallow, hydrogen-like state. A state with no unpaired electron is spin-restricted. Each method has its own state of each charge, which is the lowest that it found, except that one with a spread carrier has to be 0.7 eV lower to count, and one with a carrier trapped elsewhere 0.5 eV. Charges that weren't tried can be lower, as the film itself can trap further carriers. A bond is any contact within 0.45 Å of the covalent radii's sum that no third atom bridges at over 80°. Formation energies have the Fermi level at the method's own valence edge, and exchange atoms with distorted bcc Eu and hcp Hf. They leave out what the glass itself gained, where undoing the defect shows a gain. If the Eu held all the change, its formal valence would be the charge plus 4. An atom's spin or share is that in its Voronoi cell.", "charges_tried": ["0", "−1", "−2"], "site": "1 of 6", "place_angstrom": [8.76, 3.55, 6.16], "bonds_of_the_Hf_that_was_there_in_r2scan": "O at 2.02, O at 2.03, O at 2.04, O at 2.10, O at 2.16, O at 2.28 Å", "the_host_cells_atoms_by_number_of_bonds_in_r2scan": {"Hf": {"6": 14, "7": 14, "8": 8}, "O": {"2": 1, "3": 41, "4": 29, "5": 1}}, "structure_before_relaxing_made_from_the_r2scan_host": {"lattice_angstrom": [[10.566, 0.143, -0.157], [0.142, 10.863, -0.103], [-0.16, -0.101, 11.085]], "positions_angstrom": {"Hf1": [2.83, 9.88, 4.2], "Hf2": [1.1, 7.46, 5.82], "Hf3": [1.39, 3.92, 6.67], "Hf4": [3.85, 0.9, 6.82], "Hf5": [7.63, 8.93, 0.02], "Hf6": [0.51, 0.97, 2.54], "Hf7": [5.43, 5.91, 0.82], "Hf8": [6.88, 2.79, 9.57], "Hf9": [0.2, 3.37, 9.79], "Hf10": [7.76, 5.95, 9.0], "Hf11": [4.7, 8.28, 9.58], "Hf12": [6.27, 1.46, 5.02], "Hf13": [2.4, 4.17, 1.29], "Hf14": [4.3, 10.54, 1.34], "Hf15": [9.91, 8.02, 3.05], "Hf16": [9.15, 10.54, 5.29], "Hf17": [3.37, 2.3, 9.87], "Hf18": [4.66, 7.24, 6.59], "Hf19": [7.89, 0.35, 2.36], "Hf20": [9.37, 0.56, 10.02], "Hf21": [6.86, 10.21, 8.13], "Hf22": [10.09, 8.23, 8.78], "Hf23": [6.33, 8.5, 3.11], "Hf24": [0.06, 4.59, 3.46], "Hf25": [2.98, 2.38, 4.25], "Hf26": [1.3, 10.69, 7.79], "Hf27": [5.25, 2.62, 1.64], "Hf28": [8.43, 3.65, 1.19], "Hf29": [0.07, 6.25, 0.44], "Hf30": [7.87, 7.48, 5.91], "Hf31": [2.57, 5.91, 9.0], "Hf32": [5.49, 4.24, 6.86], "Hf33": [1.37, 9.25, 11.39], "Hf34": [6.95, 5.21, 3.91], "Hf35": [3.57, 5.76, 3.68], "O36": [3.37, 9.23, 10.92], "O37": [9.57, 8.49, 5.09], "O38": [4.22, 0.54, 4.81], "O39": [8.63, 4.25, 3.15], "O40": [2.27, 2.12, 6.36], "O41": [9.65, 5.28, 9.69], "O42": [1.65, 5.54, 2.61], "O43": [7.63, 1.1, 8.89], "O44": [7.4, 4.0, 7.93], "O45": [3.64, 5.94, 1.58], "O46": [0.39, 12.24, 8.94], "O47": [6.81, 3.52, 5.24], "O48": [5.11, 5.43, 5.17], "O49": [10.19, 3.73, 7.6], "O50": [8.99, 2.66, 10.37], "O51": [10.46, 3.65, 5.08], "O52": [4.62, 2.68, 5.79], "O53": [3.1, 7.26, 5.18], "O54": [4.35, 1.15, 11.2], "O55": [5.33, 8.9, 7.7], "O56": [0.48, 11.11, 0.58], "O57": [2.15, -0.59, 2.12], "O58": [1.9, 2.61, -0.04], "O59": [2.14, 3.74, 8.69], "O60": [1.23, 8.68, 4.12], "O61": [7.28, 10.46, 4.15], "O62": [7.04, 4.73, 10.56], "O63": [3.84, 1.41, 2.5], "O64": [6.16, 7.8, 1.01], "O65": [2.97, 0.69, 8.67], "O66": [1.38, 2.88, 2.81], "O67": [6.01, 9.84, 10.01], "O68": [10.43, 4.32, 0.96], "O69": [8.49, 10.78, 0.35], "O70": [8.93, 7.05, 7.67], "O71": [0.64, 8.7, 7.35], "O72": [0.51, 8.13, 1.46], "O73": [8.61, 9.6, 9.19], "O74": [5.5, 6.5, 3.01], "O75": [8.98, 7.48, 10.52], "O76": [10.68, 6.4, 4.44], "O77": [6.57, 1.85, 3.04], "O78": [4.28, 3.85, 0.23], "O79": [2.4, 4.37, 4.91], "O80": [1.57, 5.08, 10.73], "O81": [3.95, 5.31, 7.51], "O82": [3.97, 3.81, 2.96], "O83": [7.83, 7.12, 3.82], "O84": [8.25, 5.44, 5.61], "O85": [5.99, 8.08, 5.23], "O86": [9.84, 10.76, 3.3], "O87": [0.06, 11.17, 6.43], "O88": [6.11, -0.6, 1.78], "O89": [9.62, 6.34, 2.04], "O90": [6.39, 6.3, 7.3], "O91": [4.21, 6.37, 10.19], "O92": [3.28, 7.69, 8.19], "O93": [6.61, 7.43, 9.67], "O94": [6.91, 2.36, 0.45], "O95": [5.85, 0.65, 6.95], "O96": [9.22, 1.97, 2.02], "O97": [1.09, 7.4, 10.07], "O98": [8.2, 1.56, 5.74], "O99": [6.47, 4.42, 1.95], "O100": [8.0, 9.49, 6.66], "O101": [0.52, 9.84, 9.56], "O102": [8.29, 8.94, 2.13], "O103": [1.32, 5.94, 7.26], "O104": [1.69, 0.76, 4.18], "O105": [2.78, 10.13, 6.31], "O106": [4.37, 9.18, 3.05], "O107": [5.03, 2.86, 8.65], "Eu108": [8.76, 3.55, 6.16]}}, "gap_in_hse06_ev": 5.63, "gap_in_r2scan_ev": 4.49, "levels": [{"charges": "0/−1", "above_valence_edge_in_hse06_ev": 1.09, "below_conduction_edge_in_hse06_ev": 4.54, "above_valence_edge_in_r2scan_ev": 0.44, "notes_on_hse06": ["Here the spin changes on the atoms beside the Eu, and hardly on the Eu itself."]}, {"charges": "−1/−2", "above_valence_edge_in_hse06_ev": 4.41, "below_conduction_edge_in_hse06_ev": 1.23, "above_valence_edge_in_r2scan_ev": 3.27}], "vertical_levels": [{"from_charge": "0", "to_charge": "−1", "above_valence_edge_in_hse06_ev": 2.47, "below_conduction_edge_in_hse06_ev": 3.16}, {"from_charge": "−1", "to_charge": "0", "above_valence_edge_in_hse06_ev": 0.09, "below_conduction_edge_in_hse06_ev": 5.54}, {"from_charge": "−1", "to_charge": "−2", "above_valence_edge_in_hse06_ev": 5.34, "below_conduction_edge_in_hse06_ev": 0.29}, {"from_charge": "−2", "to_charge": "−1", "above_valence_edge_in_hse06_ev": 3.37, "below_conduction_edge_in_hse06_ev": 2.27}], "states_in_hse06": [{"charge": "0", "unpaired_electrons": 7, "carriers": "on or beside the defect", "lowest_of_the_charges_tried_at_fermi_levels": "below 1.09 eV", "formation_energy_in_r2scan_ev": 4.21, "bonds_of_the_added_Eu": "O at 2.18, O at 2.19, O at 2.19, O at 2.33, O at 2.42, O at 2.45, O at 3.08 Å", "atoms_with_most_spin": [{"atom": "Eu108", "spin": 6.0}, {"atom": "O84", "spin": 0.81, "from_the_added_atom_angstrom": 2.4, "bonds": "Hf at 2.15, Hf at 2.21, Eu at 2.42 Å"}, {"atom": "O90", "spin": 0.11, "from_the_added_atom_angstrom": 4.0, "bonds": "Hf at 2.15, Hf at 2.22, Hf at 2.27, Hf at 2.31 Å"}], "other_minima": [{"uncorrected_energy_over_this_in_hse06_ev": 0.35, "unpaired_electrons": 7, "carriers": "some trapped elsewhere in the film"}], "unpaired_electrons_tried_in_either_method": [7], "starts": {"HSE06": 3, "r²SCAN": 9}, "largest_force_ev_per_angstrom": 0.026, "relaxed_positions_of_atoms_that_moved_over_0.15_angstrom": {"O49": [10.42, 3.82, 7.7], "O51": [10.65, 3.69, 5.08], "O61": [7.25, 10.32, 4.07], "O87": [-0.04, 11.29, 6.46], "O90": [6.49, 6.27, 7.17], "O98": [8.04, 1.32, 5.64], "Eu108": [8.87, 3.25, 6.28]}}, {"charge": "−1", "unpaired_electrons": 6, "carriers": "on or beside the defect", "lowest_of_the_charges_tried_at_fermi_levels": "above 1.09 eV and below 4.41 eV", "formation_energy_in_r2scan_ev": 4.65, "correction_included_in_hse06_ev": 0.1, "bonds_of_the_added_Eu": "O at 2.19, O at 2.20, O at 2.24, O at 2.28, O at 2.33, O at 2.44 Å", "atoms_with_most_spin": [{"atom": "Eu108", "spin": 6.0}], "unpaired_electrons_tried_in_either_method": [6], "starts": {"HSE06": 1, "r²SCAN": 10}, "largest_force_ev_per_angstrom": 0.009, "relaxed_positions_of_atoms_that_moved_over_0.15_angstrom": {"O49": [10.4, 3.82, 7.67], "O51": [10.68, 3.7, 5.06], "O79": [2.55, 4.38, 4.93], "O98": [8.07, 1.37, 5.65], "Eu108": [8.83, 3.41, 6.2]}}, {"charge": "−2", "unpaired_electrons": 7, "carriers": "on or beside the defect", "lowest_of_the_charges_tried_at_fermi_levels": "above 4.41 eV", "formation_energy_in_r2scan_ev": 7.93, "correction_included_in_hse06_ev": 0.43, "bonds_of_the_added_Eu": "O at 2.29, O at 2.30, O at 2.31, O at 2.43, O at 2.48, O at 2.54 Å", "atoms_with_most_spin": [{"atom": "Eu108", "spin": 6.86}], "unpaired_electrons_tried_in_either_method": [7], "starts": {"HSE06": 1, "r²SCAN": 9}, "largest_force_ev_per_angstrom": 0.014, "relaxed_positions_of_atoms_that_moved_over_0.15_angstrom": {"O44": [7.25, 4.1, 8.05], "O47": [6.66, 3.45, 5.08], "O49": [10.49, 3.91, 7.74], "O51": [10.77, 3.7, 5.04], "O59": [2.32, 3.77, 8.76], "O61": [7.24, 10.28, 4.03], "O79": [2.62, 4.39, 4.95], "O84": [8.06, 5.5, 5.58], "O98": [7.99, 1.27, 5.63], "Eu108": [8.85, 3.3, 6.24]}}]}